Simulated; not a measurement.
{"formula": "Na2Ta4O11", "space_group": "R-3c", "property": "relaxed structure and ground state", "method": {"name": "PBE+D3", "program": "dft", "in_general": "The crystal is relaxed with density functional theory in a plane-wave PAW code, using PBE+D3, with spin. That is PBE, a GGA functional, with the D3(BJ) correction for dispersion forces. DFT starts from a learned potential's guess (PET-MAD or PET-OMat) where that lies near the starting structure, and from the starting structure too where the guess goes far. A few collinear magnetic orders are tried wherever a moment survives, and the relaxation keeps the starting symmetry unless such an order lowers it. All this is at 0 K, for perfectly ordered crystals, without zero-point energy, spin–orbit coupling or a Hubbard U."}, "values": {"volume_Å3_per_atom": 12.11, "density_g_per_cm3": 7.63, "formation_energy_eV_per_atom": -2.766, "band_gap_eV": 3.58, "least_direct_gap_eV": 3.66, "magnetic_order": "none"}, "structure": {"cell": {"a": 6.227, "c": 36.78}, "sites": [["Na", "12c", 0, 0, 0.1667], ["Ta", "6b", 0, 0, 0], ["Ta", "18e", 0.3641, 0, 0.25], ["O", "12c", 0, 0, 0.0943], ["O", "18e", 0.7516, 0, 0.25], ["O", "36f", 0.0297, 0.2778, 0.5305]], "relaxed_in": "PBE+D3", "starting_structure": "a measured one from the Crystallography Open Database", "before_relaxation": {"space_group": "R-3c", "cell": {"a": 6.198, "c": 36.56}, "sites": [["Na", "12c", 0, 0, 0.1676], ["Ta", "6b", 0, 0, 0], ["Ta", "18e", 0.3661, 0, 0.25], ["O", "12c", 0, 0, 0.0939], ["O", "18e", 0.75, 0, 0.25], ["O", "36f", 0.0327, 0.2723, 0.5309]]}}, "measured": ["Measured at 293 K: a = 6.198 Å and c = 36.560 Å (Revue de Chimie Minerale 22, 817, 1985; COD 1518102). The relaxed volume is 1.6% larger. In the measured cell, the relaxed fractional coordinates put every atom within 0.05 Å of its measured place."], "notes_on_the_results": {"notes": ["Relaxed Na₂Ta₄O₁₁: space group R-3c, 34 atoms in the primitive cell, 12.11 Å³ per atom, 7.63 g/cm³", "Neighbours: Na has 7 O (3 at 2.47, 1 at 2.66 and 3 at 2.70 Å). Ta1 has 6 O at 1.99 Å [TaO₆ octahedron]. Ta2 has 7 O (6 at 1.97 to 2.03 and 1 at 2.41 Å) [TaO₇ pentagonal bipyramid]. O1 has 3 Ta at 2.03 Å and 1 Na at 2.66 Å. O2 has 3 Ta (2 at 2.01 and 1 at 2.41 Å, the nearest two 156° apart). O3 has 2 Ta at 1.97 and 1.99 Å (134° apart) and 2 Na at 2.47 and 2.70 Å. The shortest Ta–Ta distance is 3.44 Å, Na–Na 3.60 Å and Na–Ta 3.60 Å.", "Formation energy: −2.766 eV per atom, from bcc Na (space group Im-3m), bcc Ta (space group Im-3m) and O₂ molecules.", "Magnetism: no moments survive from a start with parallel spins.", "Band gap (PBE+D3): 3.58 eV, indirect, from Γ to the zone-boundary point k = (0, 0.5, 1). The least direct gap is 3.66 eV, at the zone-boundary point k = (0, 0.5, 1). Here k is in the reciprocal axes of the conventional cell."]}, "run_times": {"this_calculation": ["The learned potential PET-MAD, first guess at the structure, which DFT may not use (34 atoms): 15 s on 4 vCPUs (AMD EPYC).", "PBE+D3 single point, 2 runs (34 atoms): 16 s (100 k-points) and 20 s (32 k-points, spin-polarised) on 4 vCPUs (Intel Xeon).", "PBE+D3 relaxation (34 atoms, 32 k-points, 6 steps): 8 s on 16 vCPUs (AMD EPYC).", "PBE+D3 single point with band energies (34 atoms, 32 k-points, bands at 39 k-points): 24 s on 16 vCPUs (Intel Xeon).", "PBE+D3 single point with band energies, 2 runs (34 atoms, 32 k-points): 14 s (bands at 11 k-points) and 19 s (bands at 21 k-points) on 4 vCPUs (Intel Xeon).", "s-dftd3, D3 dispersion energies at several volumes (34 atoms): 1 s on 4 vCPUs (Intel Xeon).", "Together these used 14 vCPU-minutes."]}}